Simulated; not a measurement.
{"formula": "Fe5Ga", "space_group": "Cmmm", "property": "plasma frequency and Fermi velocity", "method": {"name": "r²SCAN", "program": "The DFT code and BoltzTraP2 26.3.1", "known_error": "In our tests on 28 metals, its plasma frequencies missed the measured ones by 13% in the median and were mostly too high, most of all in the magnets Fe and FeSn, at 1.7 and 2.6 times the measured."}, "notes": ["BoltzTraP2 interpolated the bands from 432 irreducible k-points. The sums over the Fermi surface are at 300 K, without spin–orbit coupling. The plasma frequency is Drude's, unscreened. All electrons are taken to have one mean free path λ, which isn't calculated. Correlations that make electrons heavier are left out.", "These are the figures of the magnetic order that is given, and can change much with that order.", "The remaining notes are on the crystal's structure and ground state.", "r²SCAN puts the magnetic metals Cr, Fe and Co too low in energy beside many of their compounds, so one that has been made can seem unstable, most of all where that element is among its competing phases.", "r²SCAN can give a metal moments that are too large, or that the real one lacks, and can choose the wrong order."], "values": {"plasma_frequency_eV": 5.46, "rms_fermi_velocity_1e5_m_per_s": 5.22, "resistivity_times_mean_free_path_1e-16_ohm_m2": 10.9, "lowest_plasma_frequency_eV": 5.3, "highest_plasma_frequency_eV": 5.72, "resistivity_times_mean_free_path_along_best_axis_1e-16_ohm_m2": 8.78, "resistivity_times_mean_free_path_along_worst_axis_1e-16_ohm_m2": 13.1, "spin_polarisation_of_current_percent": 73}, "structure": {"cell": {"a": 3.978, "b": 11.902, "c": 3.063}, "sites": [["Fe", "2a", 0, 0, 0], ["Fe", "4i", 0, 0.329, 0], ["Fe", "4j", 0, 0.1637, 0.5], ["Ga", "2c", 0.5, 0, 0.5]], "relaxed_in": "r²SCAN", "starting_structure": "a calculated one from the Alexandria database"}, "ground_state": {"method": "r²SCAN", "program": "dft", "energy_above_hull_meV_per_atom": 23, "magnetic_order": "ferromagnetic"}, "notes_on_the_results": {"notes": ["The plasma frequency is 5.72 eV along c, 5.37 along a and 5.30 along b, with a root mean square of 5.46.", "The resistivity times λ is 8.78 × 10⁻¹⁶ Ω m² along c, 11.7 along a and 13.1 along b, with a harmonic mean of 10.9.", "The mean plasma frequency is 5.08 eV for the majority spin and 2.02 eV for the minority spin, which add in squares. In these sums the two spins have 0.17 and 0.34 states per eV and atom, with root-mean-square velocities of 8.38 and 2.36 × 10⁵ m/s. With one relaxation time, the current's spin polarisation is 73%, in favour of the majority spin.", "The remaining notes are on the crystal's structure and ground state.", "The crystal lies 23 meV per atom above another structure of this formula, one built by analogy with a form of Fe₄GaAl, in space group C2/m."]}, "run_times": {"this_property": ["r²SCAN single point with band energies, 3 runs (6 atoms, 1,188 k-points, spin-polarised): from 11 s (bands at 170 k-points) to 13 s (bands at 320 k-points) on 16 vCPUs (AMD EPYC), summing to 36 s.", "BoltzTraP2, band interpolation and Boltzmann transport, 2 runs (6 atoms): 18 s (12 bands, 432 irreducible k-points) and 20 s (10 bands, 170 irreducible k-points) on 4 vCPUs (AMD EPYC).", "Together these used 12 vCPU-minutes."]}}